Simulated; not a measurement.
{"formula": "Ru2Ge3", "space_group": "P-4c2", "property": "Pockels effect", "method": {"name": "r²SCAN perturbation theory for χ⁽²⁾, the Raman tensors, the Born charges and the vibrations at Γ, in a clamped cell at 0 K and at low optical frequency", "program": "The DFT code, with our own scripts for combining those by Veithen, Gonze and Ghosez's formula", "known_error": "The error of these figures isn't known, since our tests against measurement counted no such run."}, "notes": ["The remaining notes are on the crystal's structure and ground state.", "A real form can lie above another if it is made at high pressure or temperature. DFT can also misrank two forms, as r²SCAN puts rutile above anatase, and hcp Co above bcc.", "In an intermetallic compound, boride, carbide or silicide of a transition metal, the gap in r²SCAN can be too wide as well as too narrow."], "caution": "Some of these results are doubtful; see the notes after them.", "structure": {"cell": {"a": 5.736, "c": 9.278}, "sites": [["Ru", "2a", 0, 0, 0.25], ["Ru", "2d", 0.5, 0.5, 0], ["Ru", "4i", 0, 0.5, 0.1233], ["Ge", "4e", 0.3265, 0.3265, 0.25], ["Ge", "8j", 0.1517, 0.2823, 0.9143]], "relaxed_in": "r²SCAN", "starting_structure": "a calculated one from the Materials Project"}, "values": {"largest_r_pm_per_V": null, "largest_n3r_pm_per_V": null, "largest_n3r_over_the_permittivity_along_the_field_pm_per_V": null}, "ground_state": {"method": "r²SCAN", "program": "dft", "energy_above_hull_meV_per_atom": 6, "magnetic_order": "none"}, "notes_on_the_results": {"notes": ["This run failed a check, so its figures are only in these notes, as calculated, and aren't given as values. In r²SCAN the least direct gap is only 0.46 eV, under our limit of 0.7 eV, below which a response of third order depends strongly on the gap, and may not be converged.", "No r is given. A polar vibration, at 17i cm⁻¹, is too near zero to tell whether the crystal would distort, since for such a vibration a real frequency under 20 cm⁻¹ can't be told from an imaginary one. That vibration's kinetic energy is 78% Ge and 22% Ru.", "The electrons' response keeps r²SCAN's own gap, which is about 0.5 eV on its k-mesh, though a mesh can miss the band edges. Their part of r doesn't rest on the vibrations, and in its own best directions reaches 0.17 pm/V. Their refractive index at low frequency is 4.717 for light polarised across c and 4.981 along it.", "The remaining notes are on the crystal's structure and ground state.", "The crystal lies 6 meV per atom above another structure of this formula, one from the Materials Project in space group Pbcn."]}, "run_times": {"this_property": ["r²SCAN DFPT Raman tensors and χ⁽²⁾ with their ground state (20 atoms, 48 k-points, 245-point k-mesh for the density and further k-points of its own for the field's response): 16 min on 16 vCPUs (AMD EPYC).", "r²SCAN DFPT Γ-point phonons, permittivity and Born charges with their ground state (20 atoms, 128 k-points, further k-points of its own for the field's response): 5.1 min on 16 vCPUs (AMD EPYC).", "r²SCAN DFPT Γ-point phonons with their ground state (20 atoms, 512 k-points): 8.9 min on 16 vCPUs (AMD EPYC).", "Together these used 8.0 vCPU-hours."]}}